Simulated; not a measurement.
{"formula": "Zn11In3", "space_group": "Immm", "property": "electric field gradients and quadrupole couplings", "method": {"name": "r²SCAN", "program": "dft", "known_error": "In our tests on 74 crystals, 83 quadrupole couplings of various elements lay typically 10% from the measured ones, and within 25% four times in five, though small ones can be far off."}, "notes": ["The gradients are for atoms at rest. Vzz is the tensor's principal value of largest size. A coupling is the size of eQVzz/h, for the isotope's tabulated quadrupole moment Q (Stone, IAEA, INDC(NDS)-0833, 2021). A site's number counts its element's sites in the structure's order.", "Spin–orbit coupling is left out, which can move the gradients at and beside In. In our tests it moved some heavy elements' by next to nothing, and Bi's in Bi₂Se₃ by over half."], "caution": "Some of these results are doubtful; see the notes after them.", "structure": {"cell": {"a": 4.099, "b": 9.922, "c": 11.959}, "sites": [["Zn", "2a", 0, 0, 0], ["Zn", "4h", 0, 0.3196, 0.5], ["Zn", "8l", 0, 0.1286, 0.3458], ["Zn", "8l", 0, 0.2171, 0.1351], ["In", "2d", 0.5, 0, 0.5], ["In", "4j", 0.5, 0, 0.2024]], "relaxed_in": "r²SCAN", "starting_structure": "a calculated one from the Alexandria database"}, "values": {"sites": {"Zn1": {"Vzz_1e21_V_per_m2": -3.88, "asymmetry": 0.67, "isotope": "67Zn", "quadrupole_coupling_size_MHz": 11.4, "highest_NQR_line_MHz": 3.2}, "Zn2": {"Vzz_1e21_V_per_m2": 2.49, "asymmetry": 0.06, "isotope": "67Zn", "quadrupole_coupling_size_MHz": 7.33, "highest_NQR_line_MHz": 2.2}, "Zn3": {"Vzz_1e21_V_per_m2": -2.24, "asymmetry": 0.75, "isotope": "67Zn", "quadrupole_coupling_size_MHz": 6.6, "highest_NQR_line_MHz": 1.82}, "Zn4": {"Vzz_1e21_V_per_m2": -2.34, "asymmetry": 0.59, "isotope": "67Zn", "quadrupole_coupling_size_MHz": 6.91, "highest_NQR_line_MHz": 1.96}, "In1": {"Vzz_1e21_V_per_m2": -3.16, "asymmetry": 0.29, "Vzz_axis": "along a", "isotope": "115In", "quadrupole_coupling_size_MHz": 59.1, "highest_NQR_line_MHz": 9.77}, "In2": {"Vzz_1e21_V_per_m2": 4.98, "asymmetry": 0.47, "Vzz_axis": "along b", "isotope": "115In", "quadrupole_coupling_size_MHz": 93.0, "highest_NQR_line_MHz": 15.2}}}, "ground_state": {"method": "r²SCAN", "program": "dft", "energy_above_hull_meV_per_atom": 96, "magnetic_order": "none"}, "notes_on_the_results": {"notes": ["At In1, a coarser mesh of k-points changes the gradient by 11%.", "By Löwdin's projections, In1's p orbital along the axis of Vzz holds 0.93 electrons, and the two across it 0.89 each on average; In2's p orbital along the axis of Vzz holds 0.95 electrons, and the two across it 0.97 each on average. These counts move charge from anions to cations, so they compare only between sites with like neighbours, and to about 0.03 electron. In our tests an imbalance of under 0.2 electron followed the gradient poorly.", "At Zn1, Zn2, Zn3 and Zn4, a coarser mesh of k-points may change the gradient by up to a quarter, or by 0.04 × 10²¹ V/m² where it is small."]}, "run_times": {"this_property": ["r²SCAN single point with electric field gradients, 2 runs (14 atoms): 14 s (375 k-points) and 39 s (768 k-points) on 16 vCPUs (Intel Xeon).", "r²SCAN single point (14 atoms, 375 k-points): 19 s on 16 vCPUs (Intel Xeon).", "Together these used 19 vCPU-minutes."]}}